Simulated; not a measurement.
{"case": "Mg in place of Al, Ga or In at the interface of In₀.₅Al₀.₅P on In₀.₅Ga₀.₅P(001)", "method": "The results below are calculated by density functional theory, and not measured. Each follows the name of its functional. The learned potential PET-MAD relaxed 144 starting structures. From its lowest and displacements of the best, r²SCAN in our DFT code (PAW, 500 eV, Gaussian smearing of 0.1 eV) relaxed 23 to 0.02 eV/Å on a shifted 3×3 k-mesh, and gave the listed sites' values on 7×7. The cell keeps the clean superlattice's size. HSE06, also in our DFT code, ran on the whole cell at r²SCAN's structures. Its value is its difference from r²SCAN on 3×3, added to r²SCAN's. Taking that on 2×2 instead moves the energies and shifts that are given by up to 0.01 eV. For 4 of HSE06's sites our DFT code warned that a state with a gap or unpaired electrons might lie lower, which wasn't pursued. Band edges are the bulk crystal's in the same functional, placed in the cell by the potential at its atoms. For the lower density, only each region's lowest site, and any undistorted rival of a distorted one, were relaxed again by r²SCAN in a wider cell, with spin where they had it and values on 4×4. The meshes leave a change of under about 0.03 eV between the densities unresolved. A site has spin only where a moment is given. Nothing has spin–orbit coupling.", "check_against_measurements": "Eight partition energies, of B, P and As between Si or Ge and SiGe and of Be and Zn at junctions on GaAs and InP, were compared with values worked out from measured concentrations, after scaling to the measured alloy where that differed. r²SCAN had the preferred side right in all eight and missed them by 0.05 eV (root mean square), and HSE06 by 0.07 eV, against 0.12 eV for guessing no preference. Arsenic was tested only against Ge, and the values on Si are means over two ordered alloys, of which that with 25% Ge gave P no preference. No measurement tested the segregation energies to the interface itself, the shifts, the offsets, any interstitial, any other dopant or host, or any other sort of junction.", "numerical_checks": "In 13 cases at such junctions, r²SCAN single points in VASP came within 0.02 eV of our DFT code's for one segregation energy each and any shift, and a finer k-mesh moved those by up to 0.02 eV. A longer search found no lower site for that energy. In eight more, with Li, Na, Cu, Br, Tl, Pb, Sc and Cd, r²SCAN in VASP came within 0.03 eV.", "limits": "This is one ordered interface at 0 K, with one dopant atom in each cell. It has no steps, dislocations, vacancies, clusters or second phases, which can dominate a real sample, and nothing tests whether so much of the dopant would dissolve.", "interface": "Calculated figures here are r²SCAN's, unless another method is named. The cell is a coherent (001) superlattice of 28 Å of In₀.₅Ga₀.₅P and 28 Å of In₀.₅Al₀.₅P, in the zinc-blende structure, at r²SCAN's lattice constant of In₀.₅Ga₀.₅P (a = 5.679 Å). The In₀.₅Al₀.₅P is compressed by 0.1% in the plane. The In₀.₅Ga₀.₅P is an ordered stand-in for the random alloy, in which every P has two In and two Ga neighbours. Its cations have the CuAu order, along an axis in the interface's plane. The In₀.₅Al₀.₅P is an ordered stand-in for the random alloy, in which every P has two In and two Al neighbours. Its cations have the CuAu order, along an axis in the interface's plane. The two crystals share a plane of P at each interface, which is counted with the crystal below it. The atoms and the period were relaxed in r²SCAN from the ideal lattice's sites. No intermixed or stepped interface was tried, and there are no dislocations.", "definitions": "The segregation energy is that of the cell with Mg on the lowest site found at the interface, less that with it on the lowest found in one side's interior, both in place of Al, Ga or In. It is negative where the dopant prefers the interface, which reaches from about 4.5 Å under the boundary to 3.6 Å over it. The boundary is the height at which In₀.₅Ga₀.₅P, below, meets In₀.₅Al₀.₅P. The energies in sites count from that lowest site at the interface. Every cell is neutral and has one dopant, so in an interior too the dopants form a sheet. Its carriers can pass to the other side, 1 to 2 nm away, so that reference isn't a bulk crystal's at a set Fermi level. The shift is the rise that the dopant gives to the bands of In₀.₅Al₀.₅P against those of In₀.₅Ga₀.₅P, from the electrostatic potential at each side's deep atoms, followed along its slope to the boundary. Only one of the cell's two interfaces is doped. An offset is the edge of In₀.₅Al₀.₅P less that of In₀.₅Ga₀.₅P. Sites that replace different atoms are compared at the chemical potentials that the crystals InP, GaP and AlP set. It wasn't tried in place of P or as an interstitial, where it may lie lower.", "dopant_density_in_1e14_per_cm2": 1.55, "segregation_energy_eV": {"from the interior of In₀.₅Ga₀.₅P": {"r2SCAN": 0.04, "HSE06": 0.03}, "from the interior of In₀.₅Al₀.₅P": {"r2SCAN": -0.12, "HSE06": -0.11}}, "band_offset_shift_eV": {"r2SCAN": null, "HSE06": null}, "lowest_site_at_the_interface": {"relaxed_in": "r2SCAN", "place": "the fourth atomic layer of In₀.₅Ga₀.₅P", "sort": "in place of Ga", "height_over_the_boundary_A": -4.3, "neighbours": "4 P at 2.50 Å", "replaces_atom": 67}, "partition_energy_eV": {"inside In₀.₅Al₀.₅P less inside In₀.₅Ga₀.₅P": {"r2SCAN": 0.15, "HSE06": 0.14}}, "band_offsets_eV": {"r2SCAN": {"clean": {"valence": -0.23, "conduction": 0.32}}, "HSE06": {"clean": {"valence": -0.23, "conduction": 0.28}}}, "at_a_lower_density_in_r2SCAN": {"dopant_density_in_1e14_per_cm2": 0.78, "segregation_energy_eV": {"from the interior of In₀.₅Ga₀.₅P": 0.04, "from the interior of In₀.₅Al₀.₅P": -0.13}, "band_offset_shift_eV": null, "neighbours_at_the_interface": "4 P at 2.51 Å"}, "sites": [{"relaxed_in": "r2SCAN", "place": "the interior of In₀.₅Ga₀.₅P", "sort": "in place of Ga", "height_over_the_boundary_A": -15.6, "neighbours": "4 P at 2.50 Å", "replaces_atom": 35, "counts_as_the_interface": false, "energy_eV": {"r2SCAN": -0.04, "HSE06": -0.03}}, {"relaxed_in": "r2SCAN", "place": "the interior of In₀.₅Ga₀.₅P", "sort": "in place of In", "height_over_the_boundary_A": -15.6, "neighbours": "4 P at 2.49 Å", "replaces_atom": 33, "counts_as_the_interface": false, "energy_eV": {"r2SCAN": 0.1}}, {"relaxed_in": "r2SCAN", "place": "the eighth atomic layer of In₀.₅Ga₀.₅P", "sort": "in place of Ga", "height_over_the_boundary_A": -9.9, "neighbours": "4 P at 2.50 Å", "replaces_atom": 51, "counts_as_the_interface": false, "energy_eV": {"r2SCAN": -0.03}}, {"relaxed_in": "r2SCAN", "place": "the fourth atomic layer of In₀.₅Ga₀.₅P", "sort": "in place of Ga", "height_over_the_boundary_A": -4.3, "neighbours": "4 P at 2.50 Å", "replaces_atom": 67, "counts_as_the_interface": true, "energy_eV": {"r2SCAN": 0.0, "HSE06": 0.0}, "band_offset_shift_eV": {"r2SCAN": null, "HSE06": null}}, {"relaxed_in": "r2SCAN", "place": "the fourth atomic layer of In₀.₅Ga₀.₅P", "sort": "in place of In", "height_over_the_boundary_A": -4.3, "neighbours": "4 P at 2.49 Å", "replaces_atom": 65, "counts_as_the_interface": true, "energy_eV": {"r2SCAN": 0.13}, "band_offset_shift_eV": {"r2SCAN": null}}, {"relaxed_in": "r2SCAN", "place": "the second atomic layer of In₀.₅Ga₀.₅P", "sort": "in place of Ga", "height_over_the_boundary_A": -1.4, "neighbours": "4 P at 2.50 to 2.51 Å", "replaces_atom": 75, "counts_as_the_interface": true, "energy_eV": {"r2SCAN": 0.01, "HSE06": 0.01}, "band_offset_shift_eV": {"r2SCAN": null, "HSE06": null}}, {"relaxed_in": "r2SCAN", "place": "the first atomic layer of In₀.₅Al₀.₅P", "sort": "in place of Al", "height_over_the_boundary_A": 1.4, "neighbours": "4 P at 2.50 to 2.51 Å", "replaces_atom": 83, "counts_as_the_interface": true, "energy_eV": {"r2SCAN": 0.06}, "band_offset_shift_eV": {"r2SCAN": null}}, {"relaxed_in": "r2SCAN", "place": "the interior of In₀.₅Al₀.₅P", "sort": "in place of Al", "height_over_the_boundary_A": 12.8, "neighbours": "4 P at 2.51 Å", "replaces_atom": 115, "counts_as_the_interface": false, "energy_eV": {"r2SCAN": 0.12, "HSE06": 0.11}}, {"relaxed_in": "r2SCAN", "place": "the interior of In₀.₅Al₀.₅P", "sort": "in place of In", "height_over_the_boundary_A": 12.8, "neighbours": "4 P at 2.50 Å", "replaces_atom": 113, "counts_as_the_interface": false, "energy_eV": {"r2SCAN": 0.22}}], "change_in_an_electrons_potential_energy": {"about": "In r²SCAN, with the dopant on that lowest site: the median over the other atoms in slices of 4 Å, against the deep atoms of In₀.₅Ga₀.₅P.", "height_over_the_boundary_A": [-26, -22, -18, -14, -10, -6, -1, 2, 6, 10, 14, 18, 22, 26, 28], "eV": [-0.04, -0.05, -0.04, -0.02, 0.07, 0.21, 0.23, 0.15, 0.11, 0.07, 0.04, 0.02, 0.0, -0.02, -0.03]}, "why_null": ["For r²SCAN's shift, HSE06's shift, the lower density's shift and a shift in sites: the doped cell has a partly filled band or bent bands, so that the shift depends on where it's read."], "structures": {"about": "Cartesian positions in Å, both relaxed in r²SCAN. The doped one has the lowest site at the interface, and began from PET-MAD's relaxed structure. Atoms count from 1.", "cell": [[8.032, 0.0, 0.0], [0.0, 8.032, 0.0], [0.0, 0.0, 56.7948]], "boundary_z": 27.65, "clean": ["In 0.000 -0.001 0.709", "In 4.016 4.017 0.709", "Ga 4.015 0.001 0.718", "Ga 0.000 4.015 0.718", "P 2.092 -0.088 2.131", "P 6.108 3.928 2.131", "P 5.939 0.087 2.131", "P 1.923 4.103 2.131", "In 2.006 2.008 3.546", "In 6.024 6.024 3.546", "Ga 2.008 6.024 3.549", "Ga 6.022 2.008 3.549", "P 4.099 1.923 4.965", "P 0.085 5.938 4.965", "P 3.931 6.111 4.965", "P -0.088 2.094 4.965", "In -0.001 0.000 6.382", "In 4.013 4.017 6.383", "Ga 4.015 0.001 6.382", "Ga -0.002 4.016 6.383", "P 2.093 -0.084 7.800", "P 6.108 3.932 7.800", "P 5.936 0.088 7.800", "P 1.920 4.103 7.800", "In 2.003 2.009 9.218", "In 6.021 6.026 9.218", "Ga 2.006 6.026 9.217", "Ga 6.019 2.010 9.217", "P 4.098 1.927 10.635", "P 0.083 5.941 10.635", "P 3.927 6.114 10.635", "P -0.090 2.097 10.635", "In -0.005 0.003 12.053", "In 4.010 4.020 12.053", "Ga 4.011 0.005 12.052", "Ga -0.005 4.019 12.052", "P 2.089 -0.079 13.470", "P 6.104 3.936 13.470", "P 5.933 0.092 13.470", "P 1.916 4.108 13.471", "In 2.001 2.014 14.888", "In 6.017 6.030 14.887", "Ga 2.002 6.031 14.888", "Ga 6.017 2.014 14.887", "P 4.095 1.931 16.305", "P 0.079 5.945 16.305", "P 3.924 6.118 16.305", "P -0.093 2.101 16.305", "In -0.006 0.007 17.723", "In 4.009 4.025 17.724", "Ga 4.009 0.009 17.723", "Ga -0.008 4.023 17.723", "P 2.088 -0.077 19.141", "P 6.103 3.939 19.141", "P 5.931 0.095 19.140", "P 1.914 4.110 19.140", "In 2.003 2.016 20.559", "In 6.019 6.033 20.559", "Ga 2.002 6.032 20.558", "Ga 6.018 2.016 20.558", "P 4.097 1.931 21.976", "P 0.081 5.945 21.976", "P 3.924 6.117 21.976", "P -0.092 2.100 21.976", "In -0.002 0.006 23.395", "In 4.012 4.024 23.395", "Ga 4.012 0.008 23.391", "Ga -0.005 4.022 23.392", "P 2.093 -0.081 24.811", "P 6.108 3.936 24.811", "P 5.933 0.088 24.809", "P 1.916 4.102 24.810", "In 2.009 2.010 26.233", "In 6.024 6.029 26.233", "Ga 2.007 6.026 26.224", "Ga 6.024 2.011 26.223", "P 4.107 1.921 27.649", "P 0.090 5.936 27.649", "P 3.925 6.110 27.648", "P -0.090 2.093 27.648", "In 0.003 -0.001 29.070", "In 4.018 4.015 29.071", "Al 4.018 -0.002 29.066", "Al 0.001 4.014 29.065", "P 2.102 -0.095 30.490", "P 6.117 3.923 30.490", "P 5.936 0.083 30.490", "P 1.918 4.098 30.490", "In 2.013 2.001 31.914", "In 6.028 6.019 31.915", "Al 2.011 6.017 31.911", "Al 6.028 2.003 31.911", "P 4.112 1.911 33.335", "P 0.095 5.926 33.335", "P 3.929 6.106 33.335", "P -0.086 2.091 33.335", "In 0.005 -0.007 34.757", "In 4.020 4.008 34.758", "Al 4.022 -0.008 34.756", "Al 0.004 4.008 34.757", "P 2.104 -0.099 36.179", "P 6.119 3.917 36.179", "P 5.939 0.081 36.179", "P 1.922 4.098 36.180", "In 2.014 1.999 37.602", "In 6.029 6.015 37.602", "Al 2.014 6.016 37.601", "Al 6.029 1.999 37.601", "P 4.112 1.910 39.024", "P 0.096 5.926 39.024", "P 3.931 6.107 39.024", "P -0.085 2.091 39.024", "In 0.004 -0.007 40.446", "In 4.019 4.009 40.446", "Al 4.021 -0.008 40.447", "Al 0.003 4.009 40.446", "P 2.103 -0.096 41.868", "P 6.117 3.920 41.868", "P 5.938 0.085 41.869", "P 1.921 4.101 41.868", "In 2.010 2.003 43.290", "In 6.026 6.019 43.291", "Al 2.010 6.019 43.290", "Al 6.027 2.003 43.291", "P 4.109 1.914 44.712", "P 0.092 5.930 44.712", "P 3.928 6.111 44.713", "P -0.088 2.096 44.714", "In 0.000 -0.004 46.135", "In 4.015 4.013 46.134", "Al 4.017 -0.002 46.135", "Al 0.000 4.014 46.135", "P 2.098 -0.090 47.557", "P 6.114 3.926 47.557", "P 5.935 0.091 47.558", "P 1.918 4.107 47.557", "In 2.007 2.008 48.979", "In 6.024 6.025 48.979", "Al 2.008 6.024 48.980", "Al 6.024 2.009 48.980", "P 4.106 1.918 50.401", "P 0.090 5.934 50.402", "P 3.926 6.117 50.402", "P -0.091 2.101 50.402", "In 0.000 0.001 51.822", "In 4.015 4.017 51.822", "Al 4.016 0.002 51.826", "Al -0.001 4.018 51.826", "P 2.096 -0.091 53.247", "P 6.112 3.926 53.247", "P 5.935 0.094 53.246", "P 1.919 4.109 53.246", "In 2.008 2.009 54.666", "In 6.023 6.026 54.666", "Al 2.007 6.025 54.671", "Al 6.024 2.010 54.672", "P 4.102 1.918 56.089", "P 0.085 5.933 56.088", "P 3.929 6.115 56.088", "P -0.087 2.098 56.088"], "doped": ["In 0.001 -0.002 0.709", "In 4.017 4.014 0.709", "Ga 4.017 -0.002 0.718", "Ga 0.001 4.014 0.718", "P 2.093 -0.090 2.130", "P 6.108 3.926 2.131", "P 5.941 0.085 2.130", "P 1.925 4.101 2.131", "In 2.009 2.005 3.543", "In 6.024 6.022 3.543", "Ga 2.009 6.022 3.546", "Ga 6.024 2.005 3.546", "P 4.102 1.919 4.962", "P 0.086 5.935 4.961", "P 3.931 6.107 4.962", "P -0.084 2.091 4.961", "In 0.001 -0.003 6.376", "In 4.017 4.013 6.377", "Ga 4.017 -0.003 6.378", "Ga 0.001 4.013 6.375", "P 2.094 -0.089 7.794", "P 6.112 3.927 7.792", "P 5.940 0.083 7.794", "P 1.922 4.099 7.792", "In 2.007 2.006 9.209", "In 6.026 6.020 9.209", "Ga 2.007 6.020 9.208", "Ga 6.026 2.006 9.208", "P 4.103 1.921 10.621", "P 0.087 5.934 10.627", "P 3.930 6.104 10.621", "P -0.086 2.091 10.627", "In 0.001 -0.003 12.044", "In 4.016 4.013 12.042", "Ga 4.017 -0.003 12.033", "Ga 0.000 4.013 12.047", "P 2.101 -0.087 13.449", "P 6.108 3.927 13.459", "P 5.932 0.081 13.449", "P 1.925 4.099 13.459", "In 2.016 2.001 14.876", "In 6.018 6.024 14.876", "Ga 2.016 6.027 14.872", "Ga 6.017 1.999 14.872", "P 4.103 1.916 16.296", "P 0.090 5.950 16.268", "P 3.930 6.109 16.296", "P -0.089 2.076 16.267", "In 0.001 -0.003 17.719", "In 4.017 4.013 17.723", "Ga 4.017 -0.003 17.730", "Ga 0.001 4.013 17.656", "P 2.089 -0.092 19.133", "P 6.146 3.940 19.079", "P 5.945 0.085 19.134", "P 1.889 4.085 19.079", "In 2.024 2.023 20.551", "In 6.011 6.003 20.551", "Ga 1.988 5.980 20.528", "Ga 6.046 2.045 20.528", "P 4.140 1.985 21.885", "P 0.075 5.943 21.977", "P 3.894 6.040 21.884", "P -0.072 2.084 21.977", "In 0.001 -0.002 23.450", "In 4.017 4.013 23.364", "Mg 4.017 -0.004 23.399", "Ga 0.001 4.014 23.402", "P 2.035 -0.122 24.914", "P 6.107 3.944 24.825", "P 6.000 0.119 24.913", "P 1.927 4.085 24.825", "In 1.991 1.990 26.262", "In 6.042 6.040 26.261", "Ga 1.967 6.004 26.274", "Ga 6.065 2.025 26.273", "P 4.111 1.927 27.671", "P 0.077 5.904 27.725", "P 3.922 6.103 27.671", "P -0.077 2.126 27.725", "In 0.000 -0.001 29.091", "In 4.017 4.015 29.094", "Al 4.017 -0.001 29.080", "Al 0.001 4.015 29.153", "P 2.103 -0.090 30.518", "P 6.100 3.924 30.547", "P 5.930 0.089 30.518", "P 1.934 4.107 30.547", "In 2.012 2.000 31.946", "In 6.020 6.030 31.947", "Al 2.014 6.031 31.948", "Al 6.019 2.000 31.948", "P 4.106 1.911 33.376", "P 0.091 5.936 33.366", "P 3.927 6.120 33.376", "P -0.090 2.095 33.366", "In 0.000 -0.001 34.788", "In 4.016 4.015 34.785", "Al 4.016 -0.001 34.798", "Al 0.000 4.015 34.783", "P 2.096 -0.091 36.214", "P 6.115 3.925 36.208", "P 5.936 0.090 36.214", "P 1.917 4.106 36.208", "In 2.007 2.009 37.629", "In 6.025 6.021 37.629", "Al 2.007 6.022 37.630", "Al 6.025 2.009 37.630", "P 4.106 1.917 39.051", "P 0.090 5.931 39.052", "P 3.926 6.113 39.051", "P -0.090 2.099 39.052", "In 0.000 -0.001 40.469", "In 4.016 4.015 40.470", "Al 4.016 -0.001 40.469", "Al 0.000 4.015 40.472", "P 2.099 -0.092 41.891", "P 6.114 3.924 41.893", "P 5.934 0.090 41.891", "P 1.919 4.106 41.893", "In 2.008 2.007 43.310", "In 6.024 6.023 43.310", "Al 2.008 6.023 43.311", "Al 6.024 2.007 43.311", "P 4.106 1.916 44.732", "P 0.090 5.932 44.732", "P 3.926 6.114 44.732", "P -0.090 2.097 44.732", "In 0.000 -0.001 46.151", "In 4.016 4.015 46.150", "Al 4.016 -0.001 46.152", "Al 0.000 4.015 46.151", "P 2.098 -0.092 47.573", "P 6.114 3.924 47.572", "P 5.934 0.089 47.573", "P 1.918 4.105 47.572", "In 2.008 2.007 48.991", "In 6.024 6.023 48.991", "Al 2.008 6.023 48.992", "Al 6.024 2.007 48.992", "P 4.106 1.915 50.413", "P 0.090 5.931 50.413", "P 3.927 6.114 50.413", "P -0.089 2.098 50.413", "In 0.001 -0.001 51.830", "In 4.017 4.015 51.830", "Al 4.016 -0.001 51.834", "Al 0.000 4.015 51.834", "P 2.097 -0.093 53.254", "P 6.113 3.923 53.254", "P 5.936 0.090 53.254", "P 1.920 4.106 53.254", "In 2.009 2.006 54.669", "In 6.025 6.022 54.669", "Al 2.009 6.022 54.675", "Al 6.025 2.006 54.675", "P 4.103 1.915 56.091", "P 0.087 5.931 56.092", "P 3.930 6.112 56.091", "P -0.085 2.097 56.092"]}, "run_times": ["r²SCAN relaxation in our DFT code, 24 runs (160 atoms): 136 to 396 s each on 16 vCPUs (AMD EPYC).", "search of the dopant's sites with the learned potential PET-MAD (160 atoms): 185 s on 16 vCPUs (Intel Xeon).", "r²SCAN single point in our DFT code, 22 runs (2 to 160 atoms): 5 to 249 s each on 16 vCPUs (AMD EPYC).", "r²SCAN single point in our DFT code, 14 runs (160 to 320 atoms): 246 to 736 s each on 32 vCPUs (AMD EPYC).", "HSE06 single point in our DFT code, 9 runs (160 atoms): 101 to 339 s each on 32 vCPUs (AMD EPYC).", "HSE06 single point in our DFT code, 3 runs (2 to 160 atoms): 8 to 191 s each on 16 vCPUs (AMD EPYC).", "r²SCAN relaxation in our DFT code, 4 runs (320 atoms): 130 to 277 s each on 32 vCPUs (AMD EPYC).", "r²SCAN band edges of a bulk crystal in our DFT code, 4 runs (8 atoms): 6 to 13 s each on 16 vCPUs (AMD EPYC).", "HSE06 band edges of a bulk crystal in our DFT code, 2 runs (8 atoms): 25 to 29 s each on 16 vCPUs (AMD EPYC)."]}